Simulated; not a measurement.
{"formula": "RbLiSe", "space_group": "P4/nmm", "property": "effective masses", "method": {"name": "r²SCAN+rVV10 without spin–orbit coupling or phonons, as the bare bands' conductivity masses, averaged over each edge's carriers at 300 K", "program": "The DFT code and BoltzTraP2 26.3.1", "known_error": "In our tests against HSE06 with spin–orbit coupling, r²SCAN's mean masses were 8% off for the electrons of 12 semiconductors and 13% off for the holes of nine, which were mostly too light."}, "notes": ["A carrier's mass is the harmonic mean over directions.", "The distance to the next band is the least at one k-point, among the states within 0.1 eV of the edge.", "Spin–orbit coupling splits a degenerate valence top, and can make the holes' density-of-states mass lighter.", "The remaining notes are on the crystal's structure and ground state.", "The gap in r²SCAN+rVV10 is typically 20 to 30% too narrow, by our tests."], "caution": "The crystal's structure or ground state is in some doubt; see the notes after the results.", "structure": {"origin_choice": 2, "cell": {"a": 4.577, "c": 7.442}, "sites": [["Rb", "2c", 0.25, 0.25, 0.3417], ["Li", "2a", 0.75, 0.25, 0], ["Se", "2c", 0.25, 0.25, 0.8187]], "relaxed_in": "r²SCAN+rVV10", "starting_structure": "a calculated one from the Materials Project"}, "values": {"electron_mass_mₑ": 0.29, "electron_masses_by_direction_mₑ": {"in the ab plane": 0.31, "along c": 0.26}, "electron_density_of_states_mass_mₑ": 0.29, "effective_density_of_conduction_states_at_300_K_per_cm3": 3.9e+18, "conduction_bottom_at": "Γ", "distance_to_the_next_conduction_band_eV": 0.62, "hole_mass_mₑ": 1.4, "hole_masses_by_direction_mₑ": {"in the ab plane": 0.96, "along c": 7.6}, "hole_density_of_states_mass_mₑ": 2.8, "effective_density_of_valence_states_at_300_K_per_cm3": 1.2e+20, "valence_top_at": "Z", "distance_to_the_next_valence_band_eV": 0.0}, "ground_state": {"method": "r²SCAN+rVV10", "program": "dft", "energy_above_hull_meV_per_atom": 0, "magnetic_order": "none"}, "notes_on_the_results": {"notes": ["Two bands meet at the valence top.", "The remaining notes are on the crystal's structure and ground state.", "Learned potentials relaxed some other structures of this formula and put them higher, and DFT didn't calculate them, so one may still be lower."]}, "run_times": {"this_property": ["r²SCAN+rVV10 single point with band energies, 3 runs (6 atoms, 75 k-points): from 4 s (bands at 50 k-points) to 6 s (bands at 1 k-point) on 4 vCPUs (AMD EPYC), summing to 16 s.", "r²SCAN+rVV10 single point with band energies, 4 runs (6 atoms, 75 k-points): from 5 s to 6 s (both of those: bands at 320 k-points) on 16 vCPUs (AMD EPYC), summing to 23 s.", "BoltzTraP2, band interpolation and Boltzmann transport (6 atoms, 4 bands, 498 irreducible k-points): 29 s on 4 vCPUs (Intel Xeon).", "Together these used 9.1 vCPU-minutes."]}}